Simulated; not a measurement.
{"formula": "Ca6Zn5Al", "space_group": "Cmmm", "property": "orbital make-up of the electronic states", "method": {"name": "r²SCAN, with Löwdin's projections of the states", "program": "our DFT code", "known_error": "In our tests on 61 crystals, our DFT code and VASP agreed within 0.05 eV on a centre and 1 point on a share nine times in ten, but another choice of orbitals often changes a share by 10 to 60% of itself, and typically moves a centre by 0.1 eV, or by 0.3 for an early metal's d and 0.7 for a metal's p."}, "notes": ["Our DFT code projects the states on free atoms' orbitals, made orthogonal by Löwdin's method, and our own script averages over energy, so counts and shares are approximate.", "A shell's centre is the mean energy of the middle 80% of its filled states, over all its element's atoms, and its marks are the means around their 10% and 90% points. Its count includes its share of the bonds, so a formally empty shell has one too.", "In our tests against measurement (in arXiv:1505.05245 and arXiv:2007.11150), r²SCAN put the d states of Zn and Cd 1.6 to 3.2 eV too high.", "Energies are from the Fermi level, and states are counted down to −17 eV. A shell may have gaps between its marks, so its centre is a mean and needn't be a level. Weight in a distant band can pull a mark far out, and the centre too.", "Densities of states are of both spins, and are converged to about 5%, except beside narrow peaks and in dips. Those at the Fermi level are averaged over about 0.1 eV, so beside a steep edge they take in its tail.", "The empty d shell of Ca is projected on for the shares, and not for the counts.", "The d shell of Ca is wide enough to take in part of the neighbours' states, so its weight at the Fermi level can be too high."], "caution": "Some of these results are doubtful; see the notes after them.", "values": {"filled_shells": {"Zn 3d": {"electrons_per_atom": 10.0, "centre_eV": -7.18, "lower_mark_eV": -7.3, "upper_mark_eV": -7.1}, "Al 3p": {"electrons_per_atom": 3.5, "centre_eV": -1.25, "lower_mark_eV": -3.7, "upper_mark_eV": -0.3}}, "states_at_the_fermi_level_per_eV_per_atom": 0.6, "mean_states_per_eV_per_atom_in_ranges_from_the_fermi_level": {"−1.5 to 0 eV": 0.59, "−0.3 to 0 eV": 0.56, "0 to 0.3 eV": 0.52, "0 to 1.5 eV": 0.47}, "shares_at_the_fermi_level_percent": {"Ca 3d": 49, "Al 3p": 11, "the rest": 40}, "states_at_the_fermi_level_per_eV_per_atom_of_its_element": {"Ca 3d": 0.6, "Zn 3d": 0.006, "Al 3p": 0.77}}, "structure": {"cell": {"a": 5.145, "b": 15.514, "c": 7.413}, "sites": [["Ca", "4k", 0, 0, 0.2433], ["Ca", "8n", 0, 0.3316, 0.2482], ["Zn", "2b", 0.5, 0, 0], ["Zn", "4i", 0, 0.1675, 0], ["Zn", "4j", 0, 0.1584, 0.5], ["Al", "2c", 0.5, 0, 0.5]], "relaxed_in": "r²SCAN", "starting_structure": "a calculated one from the Alexandria database"}, "ground_state": {"method": "r²SCAN", "program": "our DFT code", "energy_above_hull_meV_per_atom": 33, "magnetic_order": "none"}, "notes_on_the_results": {"notes": ["Within 1.5 eV of the Fermi level the density of states, per eV and atom and averaged over about 0.1 eV, is highest (0.90) at −0.65 eV. It stays above half of that from −1.08 to +0.93 eV. Within 1.5 eV of the Fermi level it is lowest (0.30) at the lower end of that range.", "The rest of the states lies in shells that aren't named, such as most elements' outer s, or in no orbital, as between the atoms. At the Fermi level it is so large that the named shells are a poor description. Most metals' empty p shells aren't projected on, so their neighbours' counts and shares take in part of that weight."]}, "run_times": {"this_property": ["Our DFT code, r²SCAN single point with density of states, 2 runs (12 atoms, 245 k-points, 1,764-point k-mesh for the density of states): 40 to 41 s each on 16 vCPUs (AMD EPYC).", "Of these, the runs added for the analysis of the shells (methods run: r²SCAN) used 11 vCPU-minutes.", "Of these, the runs added for the analysis of the Fermi level (methods run: r²SCAN) used 11 vCPU-minutes.", "A calculation may also rest on runs that weren't added for it."]}}